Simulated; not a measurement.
{"molecule": "Ti(OiPr)3", "what": "The cross section and rate for the ionisation of triisopropoxotitanium by electrons, with its polarisability, in the gas", "formula": "C9H21O3Ti", "ligands": {"OiPr": "isopropoxo"}, "about": "Each species is calculated as one molecule in vacuum, in its lowest form found. Molecules are chosen to fill series, and some have never been made.", "series": ["The ions of M(OiPr)3, in the gas", "The ions of TiX3, in the gas", "The ions of TiCl₃₋ₙ(OiPr)ₙ, in the gas", "The ions of Ti(OiPr)ₙ, in the gas"], "method": {"structure": "The lowest form found of the neutral, a doublet, from starts that the learned potential OrbMol-v2 proposed. It was relaxed in ωB97X-D3(BJ), in PySCF.", "cross_section": "The binary-encounter-Bethe (BEB) model of Kim and Rudd (Phys. Rev. A 50, 3954), a formula with no fitted constant, on the binding and kinetic energies of Hartree–Fock orbitals from PySCF 2.15.1. Those are in def2-TZVP. The level with the largest share (88%) of the orbital that ωB97X-D3(BJ)'s ion lacks is moved to ωB97M-V's vertical ionisation energy, as is any that lies above that, and the others keep Hartree–Fock's energies, which are often too deep. The rates depend strongly on those levels, so they're rougher than the peak. It's the total over all the ions that a collision gives, but leaves out excitation followed by autoionisation. Orbitals of like energies are listed together. Atoms beyond Ne have that basis uncontracted, and SBKJC core potentials, after Huo and Kim (Chem. Phys. Lett. 319, 576). Ionisation from those cores is left out.", "on_G₀W₀'s_levels": "The same sum, on ωB97X-D3(BJ)'s orbitals in that basis, with their binding energies from PySCF's G₀W₀ (density-fitted, by analytic continuation), and with no level moved. Each estimates a band of the photoelectron spectrum, without spin–orbit coupling, though beyond about 20 eV a real band often breaks up into satellites. Levels that DFT puts deeper than 40 eV only keep DFT's energies, and are marked so. A level's make-up is Löwdin's, in the free atoms' orbitals. Each spin has levels of its own, which only roughly stand for the ion's multiplets.", "dipole_and_polarisability": "ωB97M-V without its VV10 term, in PySCF, with all electrons in x2c-TZVPPall and diffuse functions. The polarisability is the electronic part alone, from the dipole in small static fields."}, "checks_against_measurements": ["On 1 measured peak cross section of a transition metal's compound, BEB on Hartree–Fock's levels is off by 0.30 Å² (2.0%), but that is too few to judge. BEB on G₀W₀'s levels is off by 9.7%.", "The rates, and the cross sections away from the peak, aren't checked.", "On 23 measured first photoelectron bands of transition metals' compounds (mostly closed shells), G₀W₀ is off by a mean of 0.25 eV (2.6%) and at most 0.7 eV, which passes the limit of 5% that was set beforehand. Their deeper levels aren't checked.", "On 16 measured polarisabilities (of hydrides, halides, three metallocenes and OsO4), ωB97M-V is off by a mean of 0.31 Å³ (3.6%), which passes the limit of 6% that was set beforehand, as do its trends. It had no case like this one, so this counts as unchecked."], "vertical_ionisation_energy_eV": {"ωB97M-V": 6.81, "PBE0-D3(BJ)": 6.62, "r²SCAN-D4": 6.34, "B2GP-PLYP-D3(BJ)": 6.36}, "Hartree–Fock_orbitals_[binding_eV,kinetic_eV,electrons]": [[10.7, 88.3, 1, "moved to the ionisation energy"], [11.1, 56.8, 2], [11.4, 48.6, 3], [11.6, 48.8, 5], [11.9, 49.3, 2], [13.6, 34.6, 6], [13.9, 36.0, 6], [14.4, 37.7, 5], [14.5, 28.2, 6], [14.7, 36.6, 1], [16.0, 35.4, 6], [16.6, 36.0, 6], [17.6, 35.3, 6], [21.3, 41.5, 6], [25.2, 35.1, 6], [27.8, 41.7, 6], [35.3, 69.9, 6], [48.2, 66.4, 1], [49.9, 64.4, 2], [51.4, 65.3, 3], [79.6, 37.2, 1], [81.4, 37.2, 1], [305.6, 436.0, 18], [558.3, 794.4, 6]], "BEB_cross_section_Å²": {"8 eV": 0.0895, "10 eV": 0.242, "12 eV": 0.568, "15 eV": 2.65, "20 eV": 9.06, "30 eV": 19.2, "50 eV": 28.4, "70 eV": 30.9, "100 eV": 30.7, "200 eV": 25.1, "500 eV": 15.1, "1000 eV": 9.23}, "its_peak": {"eV": 82, "Å²": 31.1}, "BEB_rate_coefficient_for_Maxwellian_electrons_m³_per_s": {"kT = 2 eV": {"value": 5.5e-16, "with_the_methods'_highest_and_lowest_ionisation_energies": [5.5e-16, 6.5e-16]}, "kT = 3 eV": {"value": 4.5e-15, "with_the_methods'_highest_and_lowest_ionisation_energies": [4.5e-15, 4.8e-15]}, "kT = 5 eV": {"value": 3.2e-14, "with_the_methods'_highest_and_lowest_ionisation_energies": [3.2e-14, 3.3e-14]}, "kT = 10 eV": {"value": 1.9e-13, "with_the_methods'_highest_and_lowest_ionisation_energies": [1.9e-13, 1.9e-13]}}, "on_G₀W₀'s_levels": {"G₀W₀_levels_[binding_eV,kinetic_eV,electrons,make-up]": [[6.9, 86.2, 1, "76% Ti 3d"], [9.6, 60.4, 2, "72% O 2p"], [10.0, 52.6, 2, "65% O 2p"], [10.3, 53.4, 6, "54% O 2p, 22% C 2p"], [10.5, 53.5, 2, "50% O 2p, 30% C 2p"], [12.7, 35.0, 8, "52% C 2p, 33% H 1s"], [12.9, 35.7, 4, "43% C 2p, 34% H 1s"], [13.3, 40.8, 4, "46% C 2p, 25% H 1s"], [13.7, 29.6, 7, "57% C 2p, 35% H 1s"], [13.7, 36.0, 1, "50% C 2p, 29% H 1s"], [14.7, 34.2, 6, "60% C 2p"], [15.3, 35.9, 6, "56% C 2p"], [16.1, 35.9, 6, "49% C 2p, 23% O 2p"], [19.0, 42.9, 4, "27% H 1s, 26% C 2s"], [19.2, 42.5, 2, "26% C 2s, 26% H 1s"], [22.4, 36.0, 6, "48% C 2s, 33% H 1s"], [24.2, 43.7, 6, "50% C 2s, 22% H 1s"], [29.7, 69.3, 6, "60% O 2s"], [42.5, 65.7, 1, "100% Ti 3p", "DFT's"], [43.9, 64.3, 5, "96% Ti 3p", "DFT's"], [68.8, 36.8, 2, "97% Ti 3s", "DFT's"], [279.7, 435.5, 18, "99% C 1s", "DFT's"], [522.2, 793.8, 6, "100% O 1s", "DFT's"]], "BEB_cross_section_Å²": {"8 eV": 0.0784, "10 eV": 0.262, "12 eV": 1.34, "15 eV": 4.61, "20 eV": 12.5, "30 eV": 23.9, "50 eV": 33.6, "70 eV": 36.0, "100 eV": 35.4, "200 eV": 28.5, "500 eV": 17.0, "1000 eV": 10.3}, "its_peak": {"eV": 78, "Å²": 36.1}, "BEB_rate_coefficient_for_Maxwellian_electrons_m³_per_s": {"kT = 2 eV": 8.8e-16, "kT = 3 eV": 6.8e-15, "kT = 5 eV": 4.5e-14, "kT = 10 eV": 2.4e-13}, "agreement": "Its first level, at 6.94 eV, is 2% above ωB97M-V's vertical ionisation energy. Its peak is 16% above that on Hartree–Fock's levels, and its rate at kT = 3 eV is 52% above theirs."}, "in_ωB97M-V": {"dipole_moment_D": 1.0, "mean_polarisability_Å³": 24.8}, "atoms_in_ωB97X-D3(BJ)_Å": "Ti 0.000 0.000 0.000; C -1.106 -3.233 1.173; C -1.431 -1.973 1.971; C -2.933 -1.758 2.129; O -0.859 -0.845 1.349; H -1.507 -4.132 1.668; H -0.016 -3.350 1.066; H -1.544 -3.165 0.164; H -0.980 -2.063 2.978; H -3.409 -1.667 1.139; H -3.399 -2.602 2.663; H -3.132 -0.834 2.693; C 0.276 -2.738 -2.858; C 1.189 -1.567 -2.507; C 1.243 -0.516 -3.612; O 0.751 -0.973 -1.309; H -0.751 -2.377 -3.031; H 0.623 -3.251 -3.769; H 0.252 -3.466 -2.033; H 2.212 -1.954 -2.333; H 1.899 0.318 -3.318; H 1.626 -0.948 -4.550; H 0.234 -0.112 -3.799; C 0.891 3.897 0.572; C 0.108 3.143 -0.498; C 0.773 3.222 -1.869; O -0.037 1.798 -0.114; H 0.391 3.807 1.549; H 0.975 4.966 0.319; H 1.907 3.480 0.663; H -0.906 3.582 -0.569; H 1.788 2.791 -1.822; H 0.192 2.654 -2.613; H 0.854 4.266 -2.212", "run_times": ["ωB97X-D3(BJ) relaxations of a neutral species, with its vibrations, and its single points in four functionals and with spin–orbit coupling, and its ions at that structure, its Hartree–Fock orbitals and its dipole in small fields, in PySCF (34 atoms): 6,468 s on 16 vCPUs (AMD EPYC).", "ωB97X-D3(BJ) single points of a neutral and its cation, with the neutral's Hartree–Fock orbitals and G0W0 levels, in PySCF (34 atoms): 1,225 s on 16 vCPUs (AMD EPYC)."]}